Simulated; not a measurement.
{"formula": "WS2", "space_group": "P6_3/mmc", "property": "point defect", "of": {"defect": "Sb on W's site"}, "method": {"name": "HSE06 supercell at one k-point, with the atoms relaxed from where r²SCAN+rVV10 left them after a search in PBEsol, and corrected for its size, with r²SCAN+rVV10's changes of energy in a larger supercell of 114 atoms", "program": "VASP 6.6.1, with our DFT code for the band gap and the permittivities, our DFT code for the step to the valence-band top and the gap's change on relaxing, and pydefect 0.10.1 for the correction", "known_error": "This sort of defect wasn't checked systematically, but donors' levels deeper than 0.1 eV were 0.3 eV from measured ones on average, and anion vacancies' 0.5 eV; those tests had no larger supercell and no relaxation in the hybrid. This method failed a later check on impurities of many sorts, though it would have passed without the cases in Ge. It missed 11 of 52 measured levels, and we allowed at most a fifth. With each missed one put at a band edge, it was off by 17% of the gap on average, and a guess of mid-gap by 24%. That leaves out 54 more, which it hadn't settled or hadn't been run for. Of the 33 in hosts other than Ge it missed 2, and was off by 9%, against that guess's 24%. Any check of this hybrid's levels against measurement, here or in the notes, used r²SCAN's step from the supercell's highest filled level to the valence-band top. None was repeated with the hybrid's own step, which is used here. That step is calculated in our DFT code, and is taken to be the same in VASP."}, "notes": ["Charges from +1 to −3 were calculated, in a supercell of 54 atoms whose images lie 9.5 Å apart. There, at one mean-value k-point, away from Γ, VASP relaxed 20 defect structures with PBEsol, and then, with r²SCAN+rVV10, the best at each charge that the defect held. A relaxation stops, often at its first step in the second functional, once it is predicted to gain under 4 meV more in the first or 8 meV in the second, and that gain is counted. One that runs out of steps may have up to 50 meV left. The size correction (after Kumagai and Oba) uses a static permittivity of 5.4 to 13.3 by axis.", "Only the nearest neighbours are listed, so longer bonds may be left out.", "The remaining notes are on the crystal's structure and ground state.", "The gap in r²SCAN+rVV10 is typically 20 to 30% too narrow, by our tests."], "values": {"host_band_gap_eV": 1.55, "stable_charges": [0, -1], "further_charges_may_be_stable": true, "transition_levels": [{"charges": "0/-1", "above_valence_band_eV": 0.28, "below_conduction_band_eV": 1.27}]}, "structure": {"cell": {"a": 3.17, "c": 12.492}, "sites": [["W", "2c", "1/3", "2/3", 0.25], ["S", "4f", "1/3", "2/3", 0.6249]], "relaxed_in": "r²SCAN+rVV10", "starting_structure": "a measured one from the Crystallography Open Database"}, "ground_state": {"method": "r²SCAN+rVV10", "program": "our DFT code", "energy_above_hull_meV_per_atom": 0, "magnetic_order": "none"}, "notes_on_the_results": {"notes": ["VASP then relaxed the perfect cell and five of the defect's structures in HSE06, on the same lattice but without dispersion forces. The perfect cell's atoms moved by up to 0.02 Å, which gained 0.13 eV, and the defect's structures were given the same moves beforehand. The valence-band top is the perfect cell's highest level, moved by HSE06's own step from its k-point to the true top. The gap of 1.55 eV is HSE06's by our DFT code on r²SCAN's structure, less the 0.03 eV by which relaxing narrowed it in the crystal's own cell. These values leave out spin–orbit coupling, which narrows the ground state's gap by 0.05 eV. The step from the perfect cell's highest filled level to the valence-band top is 0.39 eV, by two HSE06 runs in our DFT code: the relaxed perfect supercell at its one k-point, and the crystal's own cell on a k-mesh, with its atoms given that part of the supercell's moves which keeps the crystal's symmetry. Having only one k-point shifts that level, usually downwards through the exact exchange, and counting the step from it cancels that error.", "With r²SCAN+rVV10, VASP also relaxed the states that are stable or nearly so in a larger supercell, of 114 atoms whose images lie 13.8 Å apart, and corrected them likewise. That changed their energies by −0.01 eV at 0, −0.26 eV at −1, −0.29 eV at −2 and −0.19 eV at −3. HSE06 wasn't run in that cell, and its energies at those charges are given the same changes. A still larger cell might move a level by up to as much again, either way.", "Not every state passed its checks in the larger supercell: at a charge of +1, a carrier that was held in the first cell didn't stay localised there. So that cell gives no settled energy at a charge of +1. Any figure for that charge is only rough, and takes its change from the nearest states that passed, as −0.01 eV at +1.", "As the Fermi level rises through the gap, the defect's charge goes from 0 to −1. (0/−1) lies 0.28 eV above the valence-band top and 1.27 eV below the conduction-band bottom. It isn't known whether the defect can turn positive.", "At a charge of 0, with one unpaired electron and 82% of the atoms' spin on four W, it has 6 S at 2.47 to 2.55 Å, where W had 6 S at 2.40 Å. At a charge of −1, it has 6 S at 2.47 to 2.52 Å, where W had 6 S at 2.40 Å.", "The defect's own relaxation in HSE06 gained 0.01 eV at +1, 0.01 eV at 0, 0.01 eV at −1, 0.01 eV at −2 and 0.01 eV at −3.", "No figures are given for its capture of an electron at a charge of 0, since the larger supercell changed the energies of the two charges very unequally, but the atoms' relaxation between them was calculated only in the smaller one."]}, "run_times": {"this_property": ["Our DFT code, r²SCAN single point, 2 runs (6 atoms): 5 s (98 k-points) and 5 s (432 k-points) on 4 vCPUs (AMD EPYC).", "Our DFT code, r²SCAN single point with band energies, 4 runs (6 atoms): from 4 s (98 k-points, bands at 7 k-points) to 5 s (98 k-points, bands at 21 k-points) on 4 vCPUs (AMD EPYC), summing to 18 s.", "Our DFT code, HSE06 single point with band energies (6 atoms, 243 k-points, bands at 4 k-points): 33 s on 16 vCPUs (AMD EPYC).", "Our DFT code, r²SCAN DFPT Γ-point phonons, permittivity and Born charges with their ground state (6 atoms, 243 k-points, further k-points of its own for the field's response): 18 s on 16 vCPUs (AMD EPYC).", "pydefect, finite-size charge corrections, 33 runs: 3 to 4 s each on 4 vCPUs (AMD EPYC), summing to 1.8 min.", "Our DFT code, HSE06 single point of the perfect supercell for the step to the valence-band top (54 atoms, 1 k-point): 24 s on 16 vCPUs (Intel Xeon).", "Our DFT code, HSE06 single point with band edges, on the relaxed atoms, for the step to the valence-band top (6 atoms, 162 k-points): 11 s on 16 vCPUs (Intel Xeon).", "Our DFT code, HSE06 single point with band edges for the step to the valence-band top (6 atoms, 162 k-points): 6 s on 16 vCPUs (Intel Xeon).", "Its runs, timed or not, include those on the perfect crystal, and the semilocal search for the defect's structures."]}}